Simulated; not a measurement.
{"property": "binding energies and charge levels of a defect pair", "host": "zinc-blende GaAs", "formula": "GaAs", "space_group": "F-43m", "defect": "N on a site of As next to Sn on a site of Ga", "symbol": "N_As–Sn_Ga", "method": "The defects' values and the gaps are calculated by DFT, and not measured. The main ones are the hybrid HSE06's, with r²SCAN's beside them where those were obtained. The program is the DFT code, a plane-wave PAW code, at 420 eV, with one mean-value k-point in each supercell. In every functional the cell is held at r²SCAN's lattice, and the host's sites and the distances between them are r²SCAN's. At each charge r²SCAN relaxed many starts in the small cell (sites, bonds made or broken, spins and random moves), and the best of those in the main cell. HSE06 then relaxed the best few at the charges that might be stable, with further starts where a carrier might settle on one atom. In the main cell the lowest states' energies add r²SCAN's change from that k-point to a 2×2×2 mesh. Charged cells have Kumagai and Oba's correction (Phys. Rev. B 89, 195205), by our own code, with the static permittivity. Band edges are the perfect crystal's in the same functional, a hybrid's from a coarse mesh plus r²SCAN's change to a fine one, and they aren't shifted to the measured gap. As a check of the size, r²SCAN's lowest structures were relaxed again in the large cell. There is no spin–orbit coupling, dispersion term or vibrational energy. Each run's spin is collinear and fixed. Open shells with no net spin were tried only on dangling bonds in a covalent crystal, or where some moments had turned over by themselves. Holes on separate anions were mostly tried only with parallel spins, so their net spin is undecided.", "known_error": "Against 60 measured levels of pairs, most of them in Si and none a deep one in an oxide, this method's HSE06 missed by 0.09 eV on average and by at most 0.42, so close levels or spins may be in the wrong order, and 14 of the 60 came out metastable or at or beyond a band's edge. Against 18 measured binding energies HSE06 missed by 0.21 eV on average and by at most 0.74, nearly always binding too strongly. Other functionals' values weren't checked against measurements. Levels in wide-gap oxides and nitrides are probably less sure, since they move with the share of exact exchange. The large cell moved about 95% of r²SCAN's levels and bindings by 0.09 eV or less, though it tends to move a layered host's further. Searching 61 defects again, with three times the random moves, found a lower state in HSE06 for 5 of them, by 0.2 to 0.5 eV, and at 7 of 183 stable charges.", "definitions": "The two parts are nearest neighbours of their kinds of site, and an interstitial lies beside its partner or on an atom beside it. A binding energy is the separate parts' energy less the pair's, so it's positive where they attract. At a fixed charge the parts share it in the cheapest way that their counted states allow, which may leave a hole (h⁺) or an electron (e⁻) to the crystal. At a given Fermi level each has its own stable charge, and electrons come and go at that level. A neutral defect is the lowest of its neutral state and its charged ones with their carriers given to the crystal, at the band's edge or self-trapped. Each charge has the lowest sites, shape and spin that were found for it, so a level may join states on unlike sites. Levels are thermodynamic. Stable charges, structures and unlabelled values are HSE06's. A level at or just beyond an edge is of a localised state, and may lie inside the real gap, above all where HSE06's is too narrow. Another functional's values are for the same charges, from its own valence band, and may lie outside its own gap. They're left out where no such state was obtained in it, or its lowest isn't counted. A state isn't counted if a carrier has over 30% of its weight spread on the far half of the atoms, so shallow, hydrogen-like levels are missing, and such a donor or acceptor shows as charged across the gap. Nor is one in which the host breaks down at an extreme charge, by joining its anions with more holes than the parts bring or by further atoms leaving their sites, though most that have a milder charge's shape do count, as do most pairs with v_O at +2. Such states weren't searched in full. A state's energy is its cell's less the perfect cell's, with its electrons exchanged at the valence band's top and no reservoir for its atoms. Its nearest atoms are in Å from its middle. An atom's moment is the spin in its share of the cell, which can be a neighbour's dangling bond's. A small v is a vacancy.", "notes_with_values_in_HSE06_unless_they_name_another_method": [], "band_gap_eV": {"HSE06": 1.35, "r2SCAN": 0.96}, "binding_energies": {"at_fixed_charge": [{"reaction": "N_As(0) + Sn_Ga(+1) → N_As–Sn_Ga(+1)", "binding_eV": {"HSE06": -0.04, "r2SCAN": 0.0, "r2SCAN_in_the_large_cell": -0.01}}, {"reaction": "N_As(0) + Sn_Ga(+1) + e⁻ → N_As–Sn_Ga(0)", "binding_eV": {"HSE06": 0.28}}, {"reaction": "N_As(0) + Sn_Ga(+1) + 2 e⁻ → N_As–Sn_Ga(-1)", "binding_eV": {"HSE06": 0.5}}], "by_fermi_level_in_HSE06": [{"fermi_level": "the valence band's top", "reaction": "N_As(0) + Sn_Ga(+1) → N_As–Sn_Ga(+1)", "binding_eV": {"HSE06": -0.04}}, {"fermi_level": "mid-gap", "reaction": "N_As(0) + Sn_Ga(+1) → N_As–Sn_Ga(+1)", "binding_eV": {"HSE06": -0.04}}, {"fermi_level": "the conduction band's bottom", "reaction": "N_As(0) + Sn_Ga(+1) + 2 e⁻ → N_As–Sn_Ga(-1)", "binding_eV": {"HSE06": 0.5}}], "between_neutral_defects_in_HSE06": {"binding_eV": {"HSE06": 0.28}, "with_their_carriers_in_the_crystal": ["Sn_Ga(+1)"]}, "further_apart_in_r2SCAN": {"charge": 1, "about": "Some pairings beyond nearest neighbours, on the nearest pair's kinds of site, each relaxed once at its spin, with no search. A negative energy means that it's bound more strongly.", "pairings": [{"sites_apart_Å": 4.7, "energy_above_the_nearest_pair_eV": {"r2SCAN": -0.03}}]}}, "stable_charges_in_HSE06": [1, 0, -1], "charge_transition_levels": [{"transition": "(+1/0)", "above_valence_band_eV": {"HSE06": 1.03, "r2SCAN": 0.75, "r2SCAN_in_the_large_cell": 0.76}, "below_conduction_band_in_HSE06_eV": 0.32}, {"transition": "(0/-1)", "above_valence_band_eV": {"HSE06": 1.13, "r2SCAN": 0.93, "r2SCAN_in_the_large_cell": 0.92}, "below_conduction_band_in_HSE06_eV": 0.22}], "parts_alone": {"N_As": {"stable_charges_in_HSE06": [0], "charge_transition_levels": []}, "Sn_Ga": {"stable_charges_in_HSE06": [1], "charge_transition_levels": []}}, "states": [{"method": "HSE06, with r²SCAN's change to the finer mesh in its energy", "charge": 1, "stable_for_fermi_levels_eV": [0.0, 1.03], "net_spin_μB": 0, "structure": "One Sn lies 0.32 Å from a 4-fold site of Ga, with 1 N at 2.20 Å and 3 As at 2.63 Å. One N lies on a 4-fold site of As, with 3 Ga at 2.09 Å and 1 Sn at 2.20 Å. Those two atoms are 2.20 Å apart.", "energy_eV": {"HSE06": 2230.309}, "of_which_Kumagai_Oba_correction_eV": 0.074, "nearest_atoms": ["Sn 0.64 -0.63 0.63", "N -0.64 0.63 -0.63", "Ga -1.83 1.83 0.59", "Ga 0.59 1.83 -1.83", "Ga -1.83 -0.59 -1.83", "As -0.67 -2.24 2.25", "As 2.25 -2.24 -0.67", "As 2.24 0.67 2.24"]}, {"method": "HSE06, with r²SCAN's change to the finer mesh in its energy", "charge": 0, "stable_for_fermi_levels_eV": [1.03, 1.13], "net_spin_μB": 1, "structure": "One N lies 0.32 Å from a 4-fold site of As, with 3 Ga at 2.01 Å and 1 Sn at 2.40 Å. One Sn lies 0.38 Å from a 4-fold site of Ga, with 1 N at 2.40 Å and 3 As at 2.67 Å. Those two atoms are 2.40 Å apart. Its largest moments, in μB, are 0.22 on N and 0.20 on Sn.", "energy_eV": {"HSE06": 2231.341}, "of_which_Kumagai_Oba_correction_eV": 0, "nearest_atoms": ["N 0.69 -0.69 -0.70", "Sn -0.69 0.69 0.70", "Ga -0.62 -1.77 -1.78", "Ga 1.77 0.62 -1.78", "Ga 1.77 -1.77 0.61", "As 0.53 2.37 2.37", "As -2.37 -0.53 2.37", "As -2.36 2.36 -0.54"]}, {"method": "HSE06, with r²SCAN's change to the finer mesh in its energy", "charge": -1, "stable_for_fermi_levels_eV": [1.13, 1.35], "net_spin_μB": 0, "structure": "One N lies 0.79 Å from a 4-fold site of As, with 3 Ga at 1.91 to 1.92 Å. One Sn lies 0.37 Å from a 4-fold site of Ga, with 3 As at 2.68 to 2.69 Å and 1 N at 2.87 Å. Those two atoms are 2.87 Å apart.", "energy_eV": {"HSE06": 2232.47}, "of_which_Kumagai_Oba_correction_eV": 0.101, "nearest_atoms": ["N 0.82 -0.82 -0.85", "Sn -0.82 0.82 0.85", "Ga 1.68 0.66 -1.70", "Ga -0.66 -1.68 -1.70", "Ga 1.67 -1.67 0.65", "As 0.34 2.55 2.54", "As -2.55 -0.34 2.54", "As -2.53 2.53 -0.34", "As 3.24 -0.41 -3.25", "As 0.41 -3.24 -3.25"], "next_state_found": {"method": "HSE06", "higher_by_eV": {"HSE06": 0.48}, "net_spin_μB": 0, "structure": "One Sn lies between the sites, with 1 N at 2.08 Å, 3 As at 2.70 to 3.15 Å and 3 Ga at 2.73 to 3.37 Å. One N lies 0.72 Å from a 4-fold site of As, with 2 Ga at 1.89 Å and 1 Sn at 2.08 Å. A 4-fold site of Ga is empty, 1.12 Å from the Sn and 2.68 Å from the N. Those two atoms are 2.08 Å apart."}}], "search": {"charges_tried": [-3, -2, -1, 0, 1, 2, 3], "r2SCAN_relaxations_in_the_small_cell": 379, "r2SCAN_relaxations_in_the_main_cell": 28, "HSE06_relaxations": 9}, "host_crystal": {"lattice": "relaxed in r²SCAN", "primitive_cell_Å": ["2.8335 -2.8335 0.0000", "-2.8335 0.0000 -2.8333", "2.8335 2.8335 0.0000"], "atoms_Å": ["Ga 0.0000 0.0000 0.0000", "As 1.4167 -1.4167 -1.4167"], "static_permittivity_in_r2SCAN_xx_yy_zz": [13.6, 13.6, 13.6], "supercells": {"small": {"atoms": 64, "nearest_image_Å": 11.3}, "main": {"atoms": 216, "nearest_image_Å": 17.0, "matrix": [[3, 6, 3], [3, 0, 3], [3, 0, -3]], "k_point": [0.23, -0.23, -0.25]}, "large": {"atoms": 440, "nearest_image_Å": 23.7}}}, "run_times": ["search of many r²SCAN relaxations, four at a time, in the small cell, 10 runs (64 atoms): 1,040 to 2,869 s each on 16 vCPUs (AMD EPYC).", "r²SCAN relaxation, in the main cell: 72 s on 32 vCPUs (AMD EPYC).", "r²SCAN relaxation, in the main cell, 29 runs: 6 to 17 s each on one H100.", "HSE06 band edges, in the primitive cell (2 atoms): 15 s on 32 vCPUs (AMD EPYC).", "r²SCAN band edges, in the primitive cell, 2 runs (2 atoms): 6 to 25 s each on 32 vCPUs (AMD EPYC).", "HSE06 relaxation, in the main cell, 10 runs: 16 to 56 s each on one H100.", "r²SCAN single point, in the main cell on 2×2×2 k-points: 273 s on 32 vCPUs (AMD EPYC).", "r²SCAN single point, in the main cell on 2×2×2 k-points, 8 runs: 11 to 21 s each on one H100.", "r²SCAN single point, in the main cell, 3 runs: 5 to 8 s each on one H100.", "r²SCAN relaxation, in the large cell, 4 runs: 14 to 37 s each on one H100."]}